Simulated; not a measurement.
{"formula": "KTl3In2I6", "space_group": "C2/m", "property": "band gap", "method": {"name": "HSE06, without phonons or spin–orbit coupling, but for the values that name the coupling", "program": "dft", "known_error": "In our tests on ten halides of Tl or Pb, HSE06 without spin–orbit coupling missed the measured gap by 0.3 eV on average, either way."}, "notes": ["The change that spin–orbit coupling makes to the gap is from HSE06 made self-consistent with it.", "In our tests on five halides of Tl or Pb, HSE06's gap with the coupling was 0.4 to 1.0 eV narrower than the measured one.", "Coordinates of k are in the reciprocal axes of the conventional cell."], "structure": {"cell": {"a": 8.504, "b": 14.734, "c": 8.499, "beta": 109.49}, "sites": [["K", "2a", 0, 0, 0], ["Tl", "2d", 0, 0.5, 0.5], ["Tl", "4h", 0, 0.1657, 0.5], ["In", "4g", 0, 0.3329, 0], ["I", "4i", 0.2518, 0, 0.753], ["I", "8j", 0.2505, 0.333, 0.7526]], "relaxed_in": "r²SCAN+rVV10", "starting_structure": "a calculated one from the Alexandria database"}, "values": {"band_gap_eV": 2.43, "gap_type": "direct", "valence_top_at": "zone-boundary point k = (0, 1, 0)", "conduction_bottom_at": "zone-boundary point k = (0, 1, 0)", "least_direct_gap_eV": 2.43, "band_gap_with_spin_orbit_eV": 2.24, "least_direct_gap_with_spin_orbit_eV": 2.24}, "ground_state": {"method": "r²SCAN+rVV10", "program": "dft", "energy_above_hull_meV_per_atom": 33, "band_gap_eV": 2.08, "band_gap_with_spin_orbit_eV": 1.89, "magnetic_order": "none"}, "run_times": {"this_property": ["HSE06 single point with band energies (12 atoms, 3×3×3 k-mesh, bands at 6 k-points): 41 s on 32 vCPUs (Intel Xeon).", "HSE06 single point (12 atoms, 8 k-points): 10 s on 16 vCPUs (Intel Xeon).", "HSE06+SOC single point (12 atoms, 8 k-points): 1.9 min on 16 vCPUs (Intel Xeon).", "Together these used 55 vCPU-minutes."]}}